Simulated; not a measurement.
{"formula": "Sr2Cu2Ga", "space_group": "C2/c", "property": "relaxed structure and formation energy", "method": {"name": "r²SCAN", "program": "dft", "known_error": "On alloys and other crystals with few anions or none in our tests, it missed measured formation enthalpies by 0.05 eV per atom and volumes by 1.5% on average. Its competing phases and elements may have used any of our builds. Put on one zero, their energies agreed within 0.13 meV per atom in nine of ten, but about one magnetic run in fifty ended in another state."}, "notes": ["A learned potential took the relaxation's first steps, and DFT finished it. No distortion of lower symmetry was looked for, except any that an order of spins or orbitals brings, so the crystal may be unstable against one.", "The hull is built from a list of measured and predicted phases of these elements, in the same method. Most of those were relaxed by a learned potential and then loosely by DFT, which in a few left the potential's cell as it was.", "In our tests the cohesive energies of 22 transition metals missed by 0.4 eV per atom on average, and a compound carries its elements' errors in proportion.", "The states at the Fermi level are averaged over about 0.1 eV.", "The formation energy is relative to fcc Sr (ferromagnetic in r²SCAN, unlike the real metal; the moments lower that metal by about 8 meV per Sr atom), fcc Cu and α-Ga."], "values": {"formation_energy_eV_per_atom": -0.19, "energy_above_hull_meV_per_atom": 54, "cohesive_energy_eV_per_atom": 3.03, "band_gap_eV": 0.0, "states_at_fermi_level_per_eV_per_atom": 0.56, "unenhanced_sommerfeld_coefficient_mJ_per_K2_per_mol_of_atoms": 1.31, "density_g_per_cm3": 5.12, "volume_Å3_per_atom": 24.13, "magnetic_order": "none", "dimensions_of_bonding": 3, "is_polar": false, "nearest_neighbours_Å": {"Cu–Ga": 2.5, "Sr–Cu": 3.19}, "neighbours": {"Sr": "6 Cu at 3.19 to 3.37 Å, 4 Ga at 3.41 to 3.70 Å and 5 Sr at 3.69 to 3.89 Å", "Cu": "2 Ga at 2.50 and 2.53 Å, 1 Cu at 2.53 Å and 6 Sr at 3.19 to 3.37 Å [1 more Cu at 3.36 Å]", "Ga": "4 Cu (2 at 2.50 and 2 at 2.53 Å) and 8 Sr at 3.41 to 3.70 Å [icosahedron]"}, "lowest_mixture_of_other_formulas": [{"formula": "SrCu2Ga", "space_group": "R-3m", "share_of_atoms": 0.427, "formation_energy_eV_per_atom": -0.279, "structure_is_from": "the Materials Project"}, {"formula": "SrCu", "space_group": "P6_3/mmc", "share_of_atoms": 0.373, "formation_energy_eV_per_atom": -0.076, "structure_is_from": "the Materials Project"}, {"formula": "Sr8Ga7", "space_group": "P2_13", "share_of_atoms": 0.2, "formation_energy_eV_per_atom": -0.481, "structure_is_from": "the Materials Project"}], "energy_above_that_mixture_meV_per_atom": 54}, "structure": {"cell": {"a": 10.147, "b": 5.981, "c": 8.128, "beta": 101.95}, "sites": [["Sr", "8f", 0.1564, 0.1133, 0.1575], ["Cu", "8f", 0.1074, 0.3919, 0.5001], ["Ga", "4e", 0, 0.6284, 0.25]], "relaxed_in": "r²SCAN", "before_relaxation": {"source": "a calculated one from the Alexandria database", "space_group": "C2/c", "cell": {"a": 10.095, "b": 5.967, "c": 8.326, "beta": 101.89}, "sites": [["Sr", "8f", 0.1553, 0.1167, 0.1561], ["Cu", "8f", 0.1121, 0.3845, 0.5013], ["Ga", "4e", 0, 0.6209, 0.25]]}}, "notes_on_the_results": {"notes": ["Another structure of this formula, one built by analogy with a form of Ca₂Cu₂Ga, in space group Immm, lies 9 meV per atom below the crystal. That structure has a formation energy of −0.199 eV per atom and 24.3 Å³ per atom, and is listed with 5 atoms in its primitive cell. On its own mesh of k-points, that structure's gap is zero in r²SCAN.", "No lower state came from starting with parallel spins."]}, "run_times": {"relaxation_and_ground_state": ["The learned potential PET-MAD, first guess at the structure, which DFT may not use (10 atoms): 43 s on 4 vCPUs (AMD EPYC).", "r²SCAN single point, 2 runs (10 atoms): 20 s (144 k-points, light settings) and 28 s (48 k-points, spin-polarised) on 4 vCPUs (Intel Xeon).", "r²SCAN single point, 3 runs (10 atoms): from 7 s (405 k-points) to 17 s (144 k-points, spin-polarised, light settings) on 16 vCPUs, summing to 31 s.", "r²SCAN relaxation (10 atoms, 192 k-points, 5 steps): 26 s on 16 vCPUs (Intel Xeon).", "r²SCAN single point with band energies (10 atoms, 192 k-points, bands at 268 k-points): 13 s on 16 vCPUs (AMD EPYC).", "Together these used 25 vCPU-minutes."]}}